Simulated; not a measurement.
{"formula": "Li2AgAl2", "space_group": "R-3m", "property": "Bader charges", "method": {"name": "r²SCAN, with Bader's analysis of the density", "program": "our DFT code", "known_error": "In our tests on over 100 crystals, our DFT code's and VASP's mean charges of an element differed by 0.01 e in the median, and by about 0.3 e at most, in perchlorates, where our DFT code's match a calculation with all the electrons."}, "notes": ["A Bader charge is not an oxidation state: in a salt it's usually smaller, and in an alloy it also counts how the atoms share the space.", "Our own script averages the atoms' charges, and gives any maximum of the density on a bond between two like atoms of a non-metal or metalloid to those atoms.", "Electrons between the atoms, as in an electride, count as an atom's unless the density has a maximum there."], "values": {"mean_charges_e": {"Li": 0.84, "Ag": -2.39, "Al": 0.35}, "mean_basin_volumes_Å3": {"Li": 3.5, "Ag": 32.5, "Al": 18.2}}, "structure": {"cell": {"a": 4.389, "c": 13.662}, "sites": [["Li", "6c", 0, 0, 0.1961], ["Ag", "3a", 0, 0, 0], ["Al", "6c", 0, 0, 0.3966]], "relaxed_in": "r²SCAN", "starting_structure": "a calculated one from the Alexandria database"}, "ground_state": {"method": "r²SCAN", "program": "our DFT code", "energy_above_hull_meV_per_atom": 0, "magnetic_order": "none"}, "run_times": {"this_property": ["Our DFT code, r²SCAN single point with Bader charges (5 atoms, 11×11×11 k-mesh): 5 s on 4 vCPUs (AMD EPYC)."]}}